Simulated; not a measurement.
{"formula": "Sr3Al3TaSi2O14", "space_group": "P321", "property": "band gap under pressure", "method": {"name": "r²SCAN, from cells of slightly less and more volume with the shape and atoms relaxed, at 0 K", "program": "dft", "known_error": "In our tests of r²SCAN on nine mostly stiff crystals without moments, the gap's dE/d ln V was on average 1.0 eV from the measured one and its dE/dP 7 meV per GPa, though a soft crystal's error per GPa can be many times that."}, "notes": ["The slopes leave out spin–orbit coupling, which can change them.", "The remaining notes are on the crystal's structure and ground state.", "In a wide-gap oxide of Ti, V, Nb, Ta, Mo or W, the gap in r²SCAN is typically 0 to 15% below the measured edge of absorption, by our tests."], "caution": "Some of these results are doubtful; see the notes after them.", "values": {"gap_slope_with_pressure_meV_per_GPa": 34.9, "gap_slope_with_log_volume_eV": -3.76, "least_direct_gap_slope_with_log_volume_eV": null, "hydrostatic_bulk_modulus_GPa": 108}, "structure": {"cell": {"a": 8.234, "c": 5.006}, "sites": [["Sr", "3e", 0.4262, 0, 0], ["Al", "3f", 0.7419, 0, 0.5], ["Ta", "1a", 0, 0, 0], ["Si", "2d", "1/3", "2/3", 0.4712], ["O", "2d", "1/3", "2/3", 0.7902], ["O", "6g", 0.1032, 0.223, 0.7638], ["O", "6g", 0.1651, 0.6938, 0.3415]], "relaxed_in": "r²SCAN", "starting_structure": "a calculated one from the Materials Cloud three-dimensional crystals database, as copied in the data set Massive Atomic Diversity"}, "ground_state": {"method": "r²SCAN", "program": "dft", "energy_above_hull_meV_per_atom": 0, "band_gap_eV": 5.29, "band_gap_with_spin_orbit_eV": 5.23, "magnetic_order": "none"}, "notes_on_the_results": {"notes": ["With 2% less and more volume (steps of 0.02 in ln V), and the shape and atoms relaxed, the pressure changes by +2.24 and −2.07 GPa, which is a bulk modulus of 108 GPa. Each 1% of volume changes a by 0.39% and c by 0.23%.", "The r²SCAN gap changes by +71 meV when squeezed and by −79 meV when stretched, so dE/d ln V is −3.76 eV and dE/dP is 34.9 meV per GPa.", "The least direct gap changes by +67 meV when squeezed and by −77 meV when stretched. Those make no single slope. The squeezed side alone gives a dE/d ln V of −3.33 eV and the stretched side −3.85, and neither counts as a result."]}, "run_times": {"this_property": ["r²SCAN relaxation in a fixed cell, 5 runs (23 atoms, 180 k-points): from 20 s (3 steps) to 63 s (5 steps) on 16 vCPUs, summing to 3.4 min.", "r²SCAN single point with band energies, 3 runs (23 atoms, 36 k-points, bands at 16 k-points): 16 to 24 s each on 4 vCPUs, summing to 63 s.", "Together these used 59 vCPU-minutes."]}}